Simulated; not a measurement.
{"film": "amorphous In–Ga–Zn oxide (In:Ga:Zn = 1:3:6)", "defect": "an added O₂ molecule", "series": "O₂ molecules in amorphous In–Ga–Zn oxide (In:Ga:Zn = 1:3:6), from site to site", "method": "Plane-wave PAW DFT in our DFT code, at the one k-point (¼, ¼, ¼) and at the film's own fixed lattice. r²SCAN found the structures, with the middle of a smooth cutoff at 330 eV in the searches and then at 540 eV. HSE06, DD-PBE0 and HISS are single points at those structures, at 510 eV. DD-PBE0 has 1/ε∞ = 0.288 of exact exchange, by the film's calculated ε∞, and HISS is a double range-separated hybrid. An even number of electrons was relaxed without spin, and then tested for a lower magnetic state in r²SCAN, but not in the hybrids. \"HSE06, relaxed\" is no single point, but has each structure converged again in HSE06. At each charge DFT relaxed starting structures about the site. Where a first round of those gave a form of the wanted sort, with an even number of electrons, a learned potential proposed more. The lowest form of that sort was taken, which needn't be the lowest in the cell. Where hops were searched, it then settled, step by step, into any lower minimum that it reaches with its charge kept, either over less than 0.2 eV or, if that minimum is no hop away, by a way no higher than its lowest hop. The film wasn't annealed about it. The two added O stay bonded: as a molecule at 0, a superoxide at −1 and a peroxide at −2. Unlike other even forms, the molecule was relaxed with spin, as a triplet, and has to keep at least 1.4 of its spin of 2 on its own atoms. Two separate added O may lie lower, and so may the charge −4, as two oxide ions. The first starts lay within about 3.5 Å of the chosen O, and were followed wherever they relaxed to. No dispersion correction was added, which would lower a molecule's energy in the film. Its turning and rattling are treated as harmonic vibrations, which is crude in a wide void. A formation energy has the Fermi level at the same method's conduction edge, counts O from ½O₂ at rest, and has Kumagai and Oba's correction for a charge's images. A level (q/q′) is the Fermi level at which those charges' lowest forms tie. Unless they say otherwise, levels are counted from the same method's conduction edge in the perfect cell, with its atoms at rest, so a positive one is in the band. The valence edge is that cell's highest filled level, and a level under it means that the holes would rather be in the band. Two charges' forms may lie at different places, and what is calculated from both then includes the energy of that move. The edges are from a 2×2×2 mesh through Γ. Electrons that spread over more than a quarter of the atoms are the band's, and give no value. Atoms' charges and spins, lengths and harmonic wavenumbers are r²SCAN's, the last with all but the defect's own atoms held. A free energy adds the ideal gases, those atoms' modes and an O₂'s spin states, less the chosen O's three modes for each O of the film that those atoms include or replace, and no other change in the film's vibrations or edges. To see whether the glass itself had relaxed, each of r²SCAN's forms was undone and relaxed, which can miss a gain. A form one hop away wasn't, and may include one. It's the end of a hop that was recorded, and others may end lower. In, Ga and Zn count as bonded to O, F or N within 2.65, 2.35 and 2.5 Å, and to Cl within 0.35 more. Two anions are bonded within 2.1 Å, or 2.3 with Cl. A metal's count of O leaves out an added O₂. Its bond to O is broken or made if it passes that length by 0.15 Å on both sides. Coordinates are in Å from the middle of the defect's anions, or from the O that has most of a lone hole, as are a form's distances to the chosen site and to other forms. The film's change leaves out any atom that is added or taken out, with its bonds.", "film's_making": "The film is modelled by 8 cubic, periodic and stoichiometric cells of 154 atoms, with no surface and no hydrogen of their own. A learned potential cooled each from a melt, at 10 K/ps from 1,900 to 700 K, at no pressure. r²SCAN relaxed the cells to zero pressure, though a cube keeps a shear stress of about 1 GPa, and aged them: it put a vacancy (neutral, and +2) or a proton at each O, or a hydride beside each metal atom, relaxed, undid that and relaxed again, and kept any form that was over 0.04 eV lower with no O–O or metal–metal bond. A wider search can still find lower ones. A sputtered or ALD film isn't made so, and its structure may differ.", "known_errors": "At 30 sites of ten such defects in three compositions, r²SCAN's search was repeated with up to twice the starts and other random shakes. Of their 55 forms, 51 kept their energy within 0.05 eV. The other four differed by 0.3 to 0.5 eV (20 to 35% of r²SCAN's mean gap), two each way, so a search can miss a lower form. In cells four times as large, relaxed again in r²SCAN at the lower cutoff and with no new search, 55 formation energies moved by 0.13 eV, and 39 levels by 0.12 (root mean squares; both about 9% of that gap). Those of charged added O, of two holes and of two trapped electrons moved by up to 0.5. At the same structures, 16 r²SCAN levels differed in VASP by 0.04 eV, and 47 formation energies by 0.08 (root mean squares; 3 and 6% of that gap). From each method's conduction edge, 27 two-electron levels of added O, and of N, F or Cl in an O's place, lay on average 0.60 eV higher in r²SCAN than in the RPA with G₀W₀'s edge, and 0.42 higher in HSE06 (20 and 14% of G₀W₀'s gap). DD-PBE0's and HISS's differed from the RPA's by 2 and 4% of it (root mean squares).", "lab_check": "No energy or level of this defect in an amorphous film was compared with a measurement, so those and their trends with composition are unchecked. We found no sound measured energy of a peroxide of In, Ga or Zn. In crystals, the enthalpies of making Li₂O₂, SrO₂ and BaO₂ from their metals' oxides and O₂ were compared with measured ones, at 298 K and with r²SCAN's harmonic modes. HSE06's were too high by 0.29 eV for each added O (a root mean square; 49% of their size), which misses our bar of 0.2 eV, DD-PBE0's by 49%, HISS's by 41% and r²SCAN's by 27%. HSE06's changes between metals were off by 17% of the measured changes, within our bar of 50%. HSE06's gap of amorphous InGaZnO₄ is 21% under measured ones, and DD-PBE0's and HISS's are 8 to 9% over.", "cell": {"atoms": "In7 Ga21 Zn42 O84", "side_Å": 12.47, "film's_density_g/cm³": 5.44}, "site": "cell 4, site 123, an O that was chosen beside its cell's widest void", "cell's_gap_eV": {"r²SCAN": 1.55, "HSE06": 2.72, "DD-PBE0": 3.8, "HISS": 3.62, "HSE06, relaxed": 2.79}, "calculated_static_permittivity_in_the_correction": 11.7, "charges": [{"charge": "0", "starting_structures": "28, of which 1 shared their charge with a band, or had another spin on the molecule", "it_is": "a triplet O₂ molecule", "bonds": ["O–O at 1.205 Å"], "its_anions": [{"atom": "O", "its_metals_(and_how_many_O_each_has)": "none", "Bader_charge_e": -0.02, "spin": 0.97}, {"atom": "O", "its_metals_(and_how_many_O_each_has)": "none", "Bader_charge_e": -0.03, "spin": 0.96}], "from_the_chosen_site_Å": 3.06, "film's_change": {"furthest_move": "Zn by 0.10 Å"}, "atoms_within_3.5_Å_xyz": "O -0.42 -0.17 -0.40; O 0.42 0.17 0.40; O -0.81 -1.90 2.20; O 2.24 -0.69 -1.94; O -1.79 2.49 -0.46; Zn 1.43 1.12 -2.85; Zn 2.83 -1.93 -0.46; Zn -0.66 -0.32 3.39; Zn 1.47 3.13 -0.29; O -1.08 2.03 2.61", "its_own_atoms'_wavenumbers_cm⁻¹": [1603, 104, 93, 78, 74, 56], "formation_energy_eV": {"r²SCAN": -0.14, "HSE06": 0.14, "DD-PBE0": 0.12, "HISS": 0.08, "HSE06, relaxed": 0.14}, "to_add_for_a_free_energy_eV": {"against": "0.2 bar of O₂", "100 °C": 0.53, "250 °C": 0.72}}, {"charge": "−1", "starting_structures": "14, of which 2 shared their charge with a band, or had another spin on the molecule", "it_is": "a superoxide ion", "bonds": ["O–O at 1.325 Å"], "its_anions": [{"atom": "O", "its_metals_(and_how_many_O_each_has)": "Zn at 2.10 Å (4 O), Ga at 2.11 Å (4 O)", "Bader_charge_e": -0.5, "spin": 0.37}, {"atom": "O", "its_metals_(and_how_many_O_each_has)": "Zn at 2.35 Å (4 O)", "Bader_charge_e": -0.28, "spin": 0.56}], "from_the_chosen_site_Å": 3.1, "film's_change": {"furthest_move": "Zn by 0.31 Å", "bonds_broken": "1 Zn–O"}, "atoms_within_3.5_Å_xyz": "O -0.03 0.49 -0.45; O 0.03 -0.49 0.45; Ga -1.04 0.15 -2.26; Zn 1.70 1.35 -1.30; Zn -1.02 -2.34 -0.56; O -2.21 -0.92 -1.23; O 2.81 -0.42 -0.66; O 0.83 0.21 -2.87; O 0.69 -2.76 -1.32; Zn -3.11 -0.88 0.62; O -1.31 2.90 0.84; O -1.77 1.89 -2.24; In 2.12 -1.46 -2.29; O -2.08 -2.50 1.15", "its_own_atoms'_wavenumbers_cm⁻¹": [1175, 421, 283, 224, 197, 134], "highest_filled_Kohn–Sham_level,_where_it's_over_the_valence_edge_and_lies_at_the_defect,_from_the_conduction_edge_eV": {"r²SCAN": -0.9, "HSE06": -2.2, "DD-PBE0": -3.31, "HISS": -3.28, "HSE06, relaxed": -2.03}, "formation_energy_eV": {"r²SCAN": -0.49, "HSE06": -0.44, "DD-PBE0": -0.93, "HISS": -1.02, "HSE06, relaxed": -0.46}, "of_which_the_images'_correction_in_r²SCAN_eV": 0.1, "to_add_for_a_free_energy_eV": {"against": "0.2 bar of O₂", "100 °C": 0.7}}, {"charge": "−2", "starting_structures": "40", "it_is": "a peroxide ion", "bonds": ["O–O at 1.485 Å"], "its_anions": [{"atom": "O", "its_metals_(and_how_many_O_each_has)": "Zn at 2.12 Å (3 O), In at 2.21 Å (5 O)", "Bader_charge_e": -0.68}, {"atom": "O", "its_metals_(and_how_many_O_each_has)": "Zn at 2.01 Å (3 O), Ga at 2.02 Å (4 O)", "Bader_charge_e": -0.71}], "from_the_chosen_site_Å": 2.02, "film's_change": {"furthest_move": "O by 1.45 Å", "move_over_0.5_Å": "3 O and 2 Zn", "bonds_broken": "1 In–O and 2 Zn–O", "bonds_made": "2 Zn–O"}, "atoms_within_3.5_Å_xyz": "O -0.18 0.57 0.45; O 0.18 -0.57 -0.45; Zn 1.64 0.23 -1.57; Zn 1.61 1.59 0.97; Ga -0.94 -1.02 -2.07; In -0.82 2.32 -0.73; O 0.69 1.86 -2.05; O -1.82 0.65 -2.17; O 2.93 0.88 -0.26; O -2.08 -2.17 -1.08; O 0.90 -1.12 -2.87; Zn -2.93 0.77 1.21; O -2.16 2.46 0.96", "its_own_atoms'_wavenumbers_cm⁻¹": [866, 440, 385, 344, 278, 273], "highest_filled_Kohn–Sham_level,_where_it's_over_the_valence_edge_and_lies_at_the_defect,_from_the_conduction_edge_eV": {"r²SCAN": -0.66, "HSE06": -1.85, "DD-PBE0": -2.94, "HISS": -2.83, "HSE06, relaxed": -1.78}, "formation_energy_eV": {"r²SCAN": -0.91, "HSE06": -1.01, "DD-PBE0": -1.95, "HISS": -2.0, "HSE06, relaxed": -1.07}, "of_which_the_images'_correction_in_r²SCAN_eV": 0.49, "to_add_for_a_free_energy_eV": {"against": "0.2 bar of O₂", "100 °C": 0.76}}], "between_the_charges'_forms_in_r²SCAN_Å": {"0 and −1": 1.4, "0 and −2": 1.8, "−1 and −2": 1.4}, "levels_from_the_conduction_edge_eV": {"(0/−2)": {"r²SCAN": -0.39, "HSE06": -0.57, "DD-PBE0": -1.03, "HISS": -1.04, "HSE06, relaxed": -0.6}, "(0/−1)": {"r²SCAN": -0.34, "HSE06": -0.57, "DD-PBE0": -1.05, "HISS": -1.11, "HSE06, relaxed": -0.6}, "(−1/−2)": {"r²SCAN": -0.43, "HSE06": -0.57, "DD-PBE0": -1.02, "HISS": -0.97, "HSE06, relaxed": -0.61}}, "correlation_energy_U,_the_second_electron's_level_less_the_first's_eV": {"r²SCAN": -0.08, "HSE06": 0.0, "DD-PBE0": 0.03, "HISS": 0.13, "HSE06, relaxed": -0.01}, "stablest_of_these_charges_at_the_conduction_edge,_before_any_hop": {"r²SCAN": "−2", "HSE06": "−2", "DD-PBE0": "−2", "HISS": "−2", "HSE06, relaxed": "−2"}, "those_methods_agree_on_it": true, "note_on_the_runs": "A run of rough relaxations has up to four, with the time of all and the steps of the longest.", "run_times": ["rough r²SCAN relaxations of a search, in our DFT code, 8 runs (154 to 156 atoms): 46 to 960 s each on 8 vCPUs (AMD EPYC, Intel Xeon).", "rough r²SCAN relaxations of a search, in our DFT code, 28 runs (154 to 156 atoms): 76 to 1,436 s each on 4 vCPUs (AMD EPYC, Intel Xeon).", "relaxations with a learned potential, and not DFT, 2 runs (156 atoms): 6 s each on one shared H100.", "r²SCAN relaxation and single point, in our DFT code (156 atoms): 259 s on 16 vCPUs (AMD EPYC).", "single points in HSE06, DD-PBE0, HISS, with the search for lower states, in our DFT code, 3 runs (156 atoms): 60 to 121 s each on one H100.", "HSE06 relaxation and single point, in our DFT code, 3 runs (156 atoms): 23 to 54 s each on one H100.", "r²SCAN force constants by finite differences, in our DFT code, 4 runs (154 to 156 atoms): 292 to 855 s each on 8 vCPUs (AMD EPYC, Intel Xeon).", "r²SCAN relaxation and single point, in our DFT code, 2 runs (156 atoms): 384 to 793 s each on 8 vCPUs (Intel Xeon).", "the molecule O₂ in each method, in our DFT code (2 atoms): 270 s on 8 vCPUs (AMD EPYC).", "r²SCAN relaxation and single point, in our DFT code (154 atoms): 20 s on one H200.", "single points in HSE06, DD-PBE0, HISS, with the search for lower states, in our DFT code (154 atoms): 49 s on one H200.", "HSE06 relaxation and single point, in our DFT code (154 atoms): 23 s on one H200.", "single points in r²SCAN, HSE06, DD-PBE0, HISS, with the search for lower states, in our DFT code (154 atoms): 100 s on one H200.", "single points in HSE06, with the search for lower states, in our DFT code (154 atoms): 30 s on one H200."]}